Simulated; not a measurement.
{"formula": "Cs2VF6", "space_group": "Immm", "property": "band gap and magnetic moments under pressure", "method": {"name": "r²SCAN+U (U = 1 eV on V), from cells of slightly less and more volume with the shape and atoms relaxed, at 0 K", "program": "dft", "known_error": "In our tests of r²SCAN on nine mostly stiff crystals without moments, the gap's dE/d ln V was on average 1.0 eV from the measured one and its dE/dP 7 meV per GPa, though a soft crystal's error per GPa can be many times that, and those tests say nothing of a magnet's slopes."}, "notes": ["The remaining notes are on the crystal's structure and ground state.", "In our tests on five chlorides and bromides, the gap in r²SCAN with a U was up to 1.5 eV too narrow. We have tested no fluoride, whose gap may be several eV too narrow.", "r²SCAN+U can choose the wrong magnetic order, or give one to a crystal that really has none.", "A U can give moments to a compound with one d electron that really has none, as it does the metal SrVO₃, and VO₂, whose ions really pair.", "With a U, an order of the d orbitals can distort a crystal far more than it really does."], "caution": "Some of these results are doubtful; see the notes after them.", "values": {"gap_slope_with_pressure_meV_per_GPa": -17.3, "gap_slope_with_log_volume_eV": 0.31, "least_direct_gap_slope_with_log_volume_eV": 0.23, "log_moment_slope_with_log_volume": 0.01, "hydrostatic_bulk_modulus_GPa": 17.9}, "structure": {"cell": {"a": 6.29, "b": 6.319, "c": 9.144}, "sites": [["Cs", "4i", 0, 0, 0.2495], ["V", "2b", 0, 0.5, 0.5], ["F", "4j", 0.5, 0, 0.2045], ["F", "8n", 0.2962, 0.2089, 0]], "relaxed_in": "r²SCAN+U (U = 1 eV on V)", "starting_structure": "a calculated one from the Materials Cloud three-dimensional crystals database, as copied in the data set Massive Atomic Diversity"}, "ground_state": {"method": "r²SCAN+U", "program": "dft", "energy_above_hull_meV_per_atom": 0, "band_gap_eV": 1.45, "magnetic_order": "ferromagnetic", "kind_of_order_is_decided_in_this_method": false}, "notes_on_the_results": {"notes": ["With 2% less and more volume (steps of 0.02 in ln V), and the shape and atoms relaxed, in the same magnetic order, the pressure changes by +0.38 and −0.34 GPa, which is a bulk modulus of 17.9 GPa. Each 1% of volume changes a by 0.32%, b by 0.35% and c by 0.33%.", "The r²SCAN+U gap changes by −7 meV when squeezed and by +6 meV when stretched, so dE/d ln V is 0.31 eV and dE/dP is −17.3 meV per GPa.", "The least direct gap changes by −5 meV when squeezed and by +4 meV when stretched, so its dE/d ln V is 0.23 eV and its dE/dP is −12.7 meV per GPa.", "The integral of the spin density's size, which is 0.13 μB per atom, changes by −0.01% when squeezed and by +0.01% when stretched, so d ln m/d ln V is 0.01. The net moment doesn't change.", "A slope of under 1 eV in the volume is within the method's error, so even its sign is unsure.", "The remaining notes are on the crystal's structure and ground state.", "The crystal's structure is within 0.1 Å of space group I4/mmm.", "The crystal's relaxation began in space group Fm-3m with 9 atoms in the primitive cell, and didn't keep that symmetry.", "The magnetic order is undecided, since the lowest states are too close to rank with confidence.", "The gap depends on the order: in r²SCAN+U and on the same k-points, another state, with opposed spins and no net moment, has a gap that is 0.08 eV wider."]}, "run_times": {"this_property": ["r²SCAN+U relaxation in a fixed cell, 8 runs (9 atoms, 200 k-points, spin-polarised): from 10 s (1 step) to 21 s (4 steps) on 16 vCPUs (AMD EPYC), summing to 1.9 min.", "r²SCAN+U single point with band energies, 3 runs (9 atoms, 200 k-points, bands at 55 k-points, spin-polarised): 11 to 13 s each on 16 vCPUs (AMD EPYC), summing to 36 s.", "Together these used 41 vCPU-minutes."]}}